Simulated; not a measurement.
{"formula": "ScPd6Al", "space_group": "P4/mmm", "property": "orbital make-up of the electronic states", "method": {"name": "r²SCAN, with Löwdin's projections of the states", "program": "our DFT code", "known_error": "In our tests on 61 crystals, our DFT code and VASP agreed within 0.05 eV on a centre and 1 point on a share nine times in ten, but another choice of orbitals often changes a share by 10 to 60% of itself, and typically moves a centre by 0.1 eV, or by 0.3 for an early metal's d and 0.7 for a metal's p."}, "notes": ["Our DFT code projects the states on free atoms' orbitals, made orthogonal by Löwdin's method, and our own script averages over energy, so counts and shares are approximate.", "A shell's centre is the mean energy of the middle 80% of its filled states, over all its element's atoms, and its marks are the means around their 10% and 90% points. Its count includes its share of the bonds, so a formally empty shell has one too.", "Energies are from the Fermi level, and states are counted down to −12 eV, or −17 for Sc 3d and Al 3p. A shell may have gaps between its marks, so its centre is a mean and needn't be a level. Weight in a distant band can pull a mark far out, and the centre too.", "Densities of states are of both spins, and are converged to about 5%, except beside narrow peaks and in dips. Those at the Fermi level are averaged over about 0.1 eV, so beside a steep edge they take in its tail.", "The rest of the states lies in shells that aren't named, such as most elements' outer s, or in no orbital, as between the atoms. Most metals' empty p shells aren't projected on, so their neighbours' counts and shares take in part of that weight.", "The d shell of Sc is wide enough to take in part of the neighbours' states, so its weight in the filled states and at the Fermi level can be too high."], "values": {"filled_shells": {"Sc 3d": {"electrons_per_atom": 1.7, "centre_eV": -2.42, "lower_mark_eV": -4.6, "upper_mark_eV": -0.3}, "Pd 4d": {"electrons_per_atom": 9.3, "centre_eV": -2.75, "lower_mark_eV": -4.6, "upper_mark_eV": -0.9}, "Al 3p": {"electrons_per_atom": 1.9, "centre_eV": -3.92, "lower_mark_eV": -5.6, "upper_mark_eV": -1.2}}, "states_at_the_fermi_level_per_eV_per_atom": 0.71, "mean_states_per_eV_per_atom_in_ranges_from_the_fermi_level": {"−1.5 to 0 eV": 1.14, "−0.3 to 0 eV": 1.05, "0 to 0.3 eV": 0.4, "0 to 1.5 eV": 0.21}, "shares_at_the_fermi_level_percent": {"Pd 4d": 71, "Sc 3d": 8, "Al 3p": 3, "the rest": 18}, "states_at_the_fermi_level_per_eV_per_atom_of_its_element": {"Sc 3d": 0.44, "Pd 4d": 0.67, "Al 3p": 0.17}}, "structure": {"cell": {"a": 3.935, "c": 7.798}, "sites": [["Sc", "1a", 0, 0, 0], ["Pd", "1c", 0.5, 0.5, 0], ["Pd", "1d", 0.5, 0.5, 0.5], ["Pd", "4i", 0, 0.5, 0.2591], ["Al", "1b", 0, 0, 0.5]], "relaxed_in": "r²SCAN", "starting_structure": "a calculated one from the Alexandria database"}, "ground_state": {"method": "r²SCAN", "program": "our DFT code", "energy_above_hull_meV_per_atom": 21, "magnetic_order": "none"}, "notes_on_the_results": {"notes": ["Within 1.5 eV of the Fermi level the density of states, per eV and atom and averaged over about 0.1 eV, is highest (1.93) at the lower end of that range. Within 1.5 eV of the Fermi level it is lowest (0.12) at +0.70 eV."]}, "run_times": {"this_property": ["Our DFT code, r²SCAN single point with density of states (8 atoms, 405 k-points, 2,601-point k-mesh for the density of states): 13 s on 16 vCPUs (AMD EPYC)."]}}